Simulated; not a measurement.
{"formula": "La4BiTe2Se", "space_group": "P2/m", "property": "Bader charges", "method": {"name": "r²SCAN+rVV10, with Bader's analysis of the density", "program": "our DFT code", "known_error": "In our tests on over 100 crystals, our DFT code's and VASP's mean charges of an element differed by 0.01 e in the median, and by about 0.3 e at most, in perchlorates, where our DFT code's match a calculation with all the electrons."}, "notes": ["Sites are numbered by element in the order of the structure's list, and are given only where an element's atoms differ by 0.05 e or more.", "A Bader charge is not an oxidation state: in a salt it's usually smaller, and in an alloy it also counts how the atoms share the space.", "Our own script averages the atoms' charges, and gives any maximum of the density on a bond between two like atoms of a non-metal or metalloid to those atoms.", "Electrons between the atoms, as in an electride, count as an atom's unless the density has a maximum there.", "The values leave out spin–orbit coupling."], "structure": {"cell": {"a": 7.866, "b": 4.519, "c": 7.87, "beta": 109.27}, "sites": [["La", "2m", 0.2685, 0, 0.767], ["La", "2n", 0.2604, 0.5, 0.2421], ["Bi", "1a", 0, 0, 0], ["Te", "1f", 0, 0.5, 0.5], ["Te", "1g", 0.5, 0, 0.5], ["Se", "1e", 0.5, 0.5, 0]], "relaxed_in": "r²SCAN+rVV10", "starting_structure": "a calculated one from the Alexandria database"}, "values": {"mean_charges_e": {"La": 1.52, "Bi": -1.64, "Te": -1.44, "Se": -1.56}, "charges_of_unlike_sites_e": {"Te1": -1.4, "Te2": -1.48}, "mean_basin_volumes_Å3": {"La": 24.7, "Bi": 44.5, "Te": 43.0, "Se": 34.8}}, "ground_state": {"method": "r²SCAN+rVV10", "program": "our DFT code", "energy_above_hull_meV_per_atom": 22, "magnetic_order": "none"}, "run_times": {"this_property": ["Our DFT code, r²SCAN+rVV10 single point with Bader charges (8 atoms, 336 k-points): 22 s on 16 vCPUs (AMD EPYC)."]}}